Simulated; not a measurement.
{"formula": "Ce2AuP2O", "space_group": "P-1", "property": "magnetic ground state among collinear orders", "method": {"name": "r²SCAN", "program": "dft", "known_error": "On compounds of Ce, Yb and the actinides in our tests, it told rightly whether a magnet has a net moment or is an antiferromagnet in 29 of 41, and gave moments to 30 of 43 that have no magnetic order."}, "notes": ["The moments are spins alone, and a site's is that within a sphere whose radius is about 0.4 of its atom's shortest bond.", "A label such as Ce1 counts that element's sites, in the structure's order.", "The values with spin–orbit coupling rest on a further run, with no atom moved and the spins started along c. All the others leave it out. A small change in Ce's spin doesn't show that the coupling matters little.", "r²SCAN leaves the 4f electron of trivalent Ce at the Fermi level, which can make an insulator a metal. A partly filled 4f shell has several states in r²SCAN, and a calculation can end in one that is up to 0.1 eV per atom above the lowest.", "Beside the open 4f shell of trivalent Ce, Eu or Yb, the gap in r²SCAN usually opens at the 4f levels, and was 4 to 8 times too narrow in our tests on five oxides.", "The moment on Ce is the spin alone, without the orbital moment, which opposes the spin and is usually larger."], "caution": "Some of these results are doubtful; see the notes after them.", "values": {"magnetic_order": "ferromagnetic", "kind_of_order_is_decided_in_this_method": false, "net_moment_μB_per_formula_unit": 2.0, "magnetisation_T": 0.19, "site_moments_μB": {"Ce1": 0.9, "Ce2": 0.92}, "with_spin_orbit": {"sizes_of_spin_moments_μB": {"Ce": 0.89}, "net_spin_moment_μB_per_formula_unit": 1.98}, "without_it_on_the_same_k_points": {"sizes_of_spin_moments_μB": {"Ce": 0.91}, "net_spin_moment_μB_per_formula_unit": 2.0}, "list_of_orders_from_another_structure_or_filling": [{"order": "spins opposed in half of the Ce1–Ce1 pairs at 3.73 Å, all of the Ce1–Ce2 pairs at 3.78 Å and none of the Ce2–Ce2 pairs at 4.25 Å", "energy_meV_per_magnetic_atom": -47}, {"order": "spins opposed in none of the Ce1–Ce1 pairs at 3.73 Å, all of the Ce1–Ce2 pairs at 3.78 Å and none of the Ce2–Ce2 pairs at 4.25 Å", "energy_meV_per_magnetic_atom": -46}, {"order": "spins opposed in half of the Ce1–Ce1 pairs at 3.73 Å, none of the Ce1–Ce2 pairs at 3.78 Å and all of the Ce2–Ce2 pairs at 4.25 Å", "energy_meV_per_magnetic_atom": -46}, {"order": "spins opposed in all of the Ce1–Ce1 pairs at 3.73 Å, none of the Ce1–Ce2 pairs at 3.78 Å and none of the Ce2–Ce2 pairs at 4.25 Å", "energy_meV_per_magnetic_atom": -43}, {"order": "parallel spins", "energy_meV_per_magnetic_atom": 0}]}, "structure": {"cell": {"a": 4.242, "b": 7.897, "c": 7.942, "alpha": 77.72, "beta": 75.15, "gamma": 75.28}, "sites": [["Ce", "2i", 0.1356, 0.1863, 0.0464], ["Ce", "2i", 0.1827, 0.7654, 0.3848], ["Au", "2i", 0.404, 0.3724, 0.2949], ["P", "2i", 0.1519, 0.4745, 0.7332], ["P", "2i", 0.4265, 0.954, 0.6429], ["O", "2i", 0.274, 0.8718, 0.0764]], "relaxed_in": "r²SCAN", "starting_structure": "a measured one from the Crystallography Open Database"}, "ground_state": {"method": "r²SCAN", "program": "dft", "energy_above_hull_meV_per_atom": 0}, "notes_on_the_results": {"notes": ["By their coarse meshes of k-points, the list's energies can be several meV off.", "The crystal's relaxation began in space group C2/m with 12 atoms in the primitive cell, and didn't keep that symmetry.", "The magnetic order is undecided, since an order that lay near or below parallel spins in rougher runs has no final run on this structure. The values are for the lowest that has one.", "This is the lowest state found from 27 collinear starts. The list's distances and energies, per Ce, are from rougher runs with fewer k-points, on the structure to which parallel spins first relaxed. With the two compared states relaxed and with the full k-points, the best other state lies 4.6 meV per Ce higher. The list leaves out further states, from −45 up.", "Parallel spins gain 28 meV per Ce by a distortion that changes the crystal's symmetry, to which an opposed order led. Much of that gain may come from another filling of the f orbitals, and not from the atoms' moves.", "Another order, which lay 11.3 meV per Ce below parallel spins in the rougher runs, has no final run on this state's structure. So their lead may be smaller.", "The list is from before parallel spins gained 28 meV per Ce, so its differences hold much of that gain, and aren't couplings of the spins."]}}